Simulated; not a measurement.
{"formula": "Y5CuS4", "space_group": "C2/m", "property": "optical response and colour of a metal", "method": {"name": "r²SCAN", "program": "dft", "known_error": "In our tests on 21 metals, its reflectance near 633 nm missed the measured one by 4 percentage points in the median, but by 19 to 28 in copper, TiN and AuAl₂, and in an earlier test by 38 in VN."}, "notes": ["The spectrum is that of independent particles, without local fields or spin–orbit coupling. The free electrons' damping isn't calculated, but taken as 0.1 eV. The transitions between bands are smeared by 0.1 eV, and their lifetimes, which would smooth peaks and dips, are left out.", "A reflectance is a flat surface's at normal incidence, and the colour is that of its mirror reflection in daylight. They and ε are means over polarisations. The film is free-standing and has that mean ε, and the sunlight is AM1.5G. The sphere is far smaller than the wavelength, and a value for a range is a mean over photon energy.", "The lowest plasmon is taken as the first energy at which ε₁ rises through zero with an ε₂ under 2, or under 5 if that zero is sharp. The strongest peak of energy loss can lie far higher. Over 8 eV ε₁ often grazes zero, so the plasmon can be many eV wide, and another zero could have counted. Its energy hasn't been tested against measurement."], "structure": {"cell": {"a": 13.198, "b": 3.886, "c": 9.735, "beta": 119.97}, "sites": [["Y", "2a", 0, 0, 0], ["Y", "4i", 0.1957, 0, 0.7947], ["Y", "4i", 0.4001, 0, 0.5996], ["Cu", "2c", 0, 0, 0.5], ["S", "4i", 0.1979, 0, 0.2965], ["S", "4i", 0.3971, 0, 0.092]], "relaxed_in": "r²SCAN", "starting_structure": "a calculated one from the Alexandria database"}, "values": {"unscreened_plasma_energy_of_free_electrons_eV": 2.54, "least_unscreened_plasma_energy_over_polarisations_eV": 2.21, "polarisation_of_plasmon_and_onset": "in the direction in which the crystal conducts best", "lowest_plasmon_eV": 12.91, "interband_onset_eV": null, "reflectance_percent": {"450 nm": 29, "550 nm": 49, "633 nm": 55, "650 nm": 57}, "permittivity_at_633_nm": {"ε1": -4.9, "ε2": 8.7}, "interband_ε2": {"0.5 eV": 53, "0.75 eV": 37, "1 eV": 32, "1.25 eV": 23, "1.5 eV": 15, "2 eV": 8.3, "3 eV": 3.5, "5 eV": 4.7}, "plasmonic_quality_−ε1/ε2_at_633_nm": 0.56, "colour_CIELAB": {"L*": 75, "a*": 0, "b*": 23, "C*": 23}, "sunlight_absorbed_by_an_opaque_piece_percent": 46, "daylight_through_a_10_nm_film_percent": 53, "width_of_hyperbolic_range_eV": 0.0, "absorption_of_a_small_sphere_in_water_um2_per_um3": {"400 to 700 nm": 37, "700 to 1350 nm": 7.6}, "mean_interband_ε2_from_800_to_2500_nm": 31}, "ground_state": {"method": "r²SCAN", "program": "dft", "energy_above_hull_meV_per_atom": 18, "magnetic_order": "none"}, "notes_on_the_results": {"notes": ["The free electrons' plasma energy is 2.54 eV (2.8 along b, 2.5 at 3° from a and 2.2 nearly perpendicular to the ab plane). The plasmon is given for light polarised in the direction in which the crystal conducts best. That polarisation's ε₁ first rises through zero at 2.66 eV, but with an ε₂ of 4.5 that is too damped to count as a plasmon. With such a loss a zero counts only if its width is under a fifth of its energy, and this one's width is 2.29 eV. The lowest zero that is sharp, or has little loss, is the plasmon at 12.91 eV.", "Up to 8 eV, the mean ε₂ of the transitions between bands has a local peak of 6.8 at 6.8 eV. For light polarised in the direction in which the crystal conducts best, the ε₂ of the transitions between bands is already over 1 at 0.3 eV, the lowest energy that is looked at, so no onset is given. A clear window, in which it stays under 1 just above the plasmon, is looked for only where the plasmon lies under 5 eV.", "At 633 nm, depending on the polarisation, the reflectance runs from 53 to 59%, a contrast of 6 points.", "Between 0.5 and 5 eV, a small sphere of it in water absorbs with its most prominent peak at 2.48 eV, where its cross-section for each volume is 48 μm² per μm³ and ε is −1.5 + 4.1i for the polarisation that absorbs most. The sphere's plasmon needs ε₁ near −3.5 and a small ε₂.", "From 0.45 eV to 0.98 eV, ε₁ is negative for one polarisation and positive for another, and that is the widest of several such stretches. But to count as hyperbolic it has to be larger in size than ε₂ in both, and no such range is 0.05 eV wide. Within that stretch it comes nearest at 0.72 eV, where ε is −15 + 35i at 19° from a and 9.7 + 40i at 49° from c."]}, "run_times": {"this_property": ["r²SCAN single point with independent-particle optics (10 atoms, 288 k-points, 137 bands, k·p interpolation between the k-points): 49 s on 16 vCPUs (AMD EPYC)."]}}